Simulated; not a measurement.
{"formula": "Ag2InAlO4", "space_group": "P-3m1", "property": "effective masses", "method": {"name": "r²SCAN without spin–orbit coupling or phonons, as the bare bands' conductivity masses, averaged over each edge's carriers at 300 K", "program": "The DFT code and BoltzTraP2 26.3.1"}, "notes": ["A carrier's mass is the harmonic mean over directions.", "The distance to the next band is the least at one k-point, among the states within 0.1 eV of the edge.", "Coordinates of k are in the reciprocal axes of the conventional cell.", "The remaining notes are on the crystal's structure and ground state.", "r²SCAN puts Cu's and Ag's filled d levels too high, so such a compound's gap is typically 0.8 to 1.5 eV too narrow, and can close."], "caution": "Some of these results are doubtful; see the notes after them.", "structure": {"cell": {"a": 3.071, "c": 12.557}, "sites": [["Ag", "2d", "1/3", "2/3", 0.2604], ["In", "1a", 0, 0, 0], ["Al", "1b", 0, 0, 0.5], ["O", "2d", "1/3", "2/3", 0.094], ["O", "2d", "1/3", "2/3", 0.4279]], "relaxed_in": "r²SCAN", "starting_structure": "a calculated one from the Open Quantum Materials Database"}, "values": {"electron_mass_mₑ": 0.4, "electron_masses_by_direction_mₑ": {"in the ab plane": 0.47, "along c": 0.3}, "electron_density_of_states_mass_mₑ": 0.4, "effective_density_of_conduction_states_at_300_K_per_cm3": 6.3e+18, "conduction_bottom_at": "Γ", "distance_to_the_next_conduction_band_eV": 1.86, "hole_mass_mₑ": 2.0, "hole_masses_by_direction_mₑ": {"in the ab plane": 1.6, "along c": 4.0}, "hole_density_of_states_mass_mₑ": 14, "effective_density_of_valence_states_at_300_K_per_cm3": 1.2e+21, "valence_top_at": "near k = (0.44, 0.09, 0.15)", "distance_to_the_next_valence_band_eV": 0.0}, "ground_state": {"method": "r²SCAN", "program": "dft", "energy_above_hull_meV_per_atom": 96, "magnetic_order": "none"}, "notes_on_the_results": {"notes": ["The valence band comes within 0.02 eV of its top at M too.", "The gap of these bands, 1.15 eV, is well under HSE06's with spin–orbit coupling, 2.04, so their edges may be other states than the real ones, or have other shapes."], "on_the_method": {"known_error": "These bands' gap is far from HSE06's, which our tests don't cover, and a light band's mass can then be off by a factor of two or more."}}, "run_times": {"this_property": ["r²SCAN single point with band energies, 3 runs (8 atoms, 144 k-points): from 5 s (bands at 1 k-point) to 14 s (bands at 258 k-points) on 4 vCPUs (AMD EPYC), summing to 29 s.", "r²SCAN single point with band energies, 3 runs (8 atoms, 144 k-points): from 8 s (bands at 320 k-points) to 9 s (bands at 286 k-points) on 16 vCPUs (AMD EPYC), summing to 25 s.", "BoltzTraP2, band interpolation and Boltzmann transport (8 atoms, 3 bands, 592 irreducible k-points): 11 s on 4 vCPUs (Intel Xeon).", "Together these used 9.3 vCPU-minutes."]}}